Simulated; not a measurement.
{"formula": "ScZr3Rh4", "space_group": "Pmmm", "property": "relaxed structure and formation energy", "method": {"name": "r²SCAN", "program": "dft", "known_error": "On alloys and other crystals with few anions or none in our tests, it missed measured formation enthalpies by 0.05 eV per atom and volumes by 1.5% on average. Its competing phases and elements may have used any of our builds. Put on one zero, their energies agreed within 0.13 meV per atom in nine of ten, but about one magnetic run in fifty ended in another state."}, "notes": ["A learned potential took the relaxation's first steps, and DFT finished it. No distortion of lower symmetry was looked for, except any that an order of spins or orbitals brings, so the crystal may be unstable against one.", "The hull is built from a list of measured and predicted phases of these elements, in the same method. Most of those were relaxed by a learned potential and then loosely by DFT, which in a few left the potential's cell as it was.", "In our tests the cohesive energies of 22 transition metals missed by 0.4 eV per atom on average, and a compound carries its elements' errors in proportion.", "The states at the Fermi level are averaged over about 0.1 eV.", "A label such as Zr1 counts that element's sites, in the structure's order.", "The formation energy is relative to hcp Sc (ferromagnetic in r²SCAN, unlike the real metal; the moments lower that metal by about 40 meV per Sc atom), ω-Zr (lower in r²SCAN than its usual form) and fcc Rh.", "Our list of phases has no other structure of this formula, so none was compared."], "values": {"formation_energy_eV_per_atom": -0.866, "energy_above_hull_meV_per_atom": 56, "cohesive_energy_eV_per_atom": 6.22, "band_gap_eV": 0.0, "states_at_fermi_level_per_eV_per_atom": 0.79, "unenhanced_sommerfeld_coefficient_mJ_per_K2_per_mol_of_atoms": 1.86, "density_g_per_cm3": 8.7, "volume_Å3_per_atom": 17.42, "magnetic_order": "none", "dimensions_of_bonding": 3, "is_polar": false, "nearest_neighbours_Å": {"Zr–Rh": 2.81, "Sc–Rh": 2.83}, "neighbours": {"Sc": "8 Rh at 2.83 Å, 2 Sc at 3.19 Å and 4 Zr at 3.29 Å", "Zr1": "8 Rh (4 at 2.83 and 4 at 2.84 Å) and 6 Zr (2 at 3.19 and 4 at 3.33 Å)", "Zr2": "8 Rh (2 at 2.81, 4 at 2.83 and 2 at 2.86 Å), 4 Zr (2 at 3.19 and 2 at 3.33 Å) and 2 Sc at 3.29 Å", "Rh1": "4 Zr at 2.81 Å, 4 Sc at 2.83 Å and 6 Rh (2 at 3.19 and 4 at 3.30 Å)", "Rh2": "8 Zr (4 at 2.83 and 4 at 2.86 Å) and 6 Rh (2 at 3.19 and 4 at 3.31 Å)", "Rh3": "2 Sc at 2.83 Å, 6 Zr (4 at 2.83 and 2 at 2.84 Å) and 6 Rh (2 at 3.19, 2 at 3.30 and 2 at 3.31 Å)"}, "lowest_mixture_of_other_formulas": [{"formula": "ZrRh", "space_group": "Pnma", "share_of_atoms": 0.75, "formation_energy_eV_per_atom": -0.871, "structure_is_from": "the Materials Project"}, {"formula": "ScRh", "space_group": "Pm-3m", "share_of_atoms": 0.25, "formation_energy_eV_per_atom": -1.075, "structure_is_from": "the Materials Project"}], "energy_above_that_mixture_meV_per_atom": 56}, "structure": {"cell": {"a": 3.186, "b": 4.673, "c": 9.359}, "sites": [["Sc", "1a", 0, 0, 0], ["Zr", "1c", 0, 0, 0.5], ["Zr", "2r", 0, 0.5, 0.2468], ["Rh", "1f", 0.5, 0.5, 0], ["Rh", "1h", 0.5, 0.5, 0.5], ["Rh", "2s", 0.5, 0, 0.2494]], "relaxed_in": "r²SCAN", "before_relaxation": {"source": "a calculated one from the Alexandria database", "space_group": "Pmmm", "cell": {"a": 3.311, "b": 4.624, "c": 9.257}, "sites": [["Sc", "1a", 0, 0, 0], ["Zr", "1c", 0, 0, 0.5], ["Zr", "2r", 0, 0.5, 0.2471], ["Rh", "1f", 0.5, 0.5, 0], ["Rh", "1h", 0.5, 0.5, 0.5], ["Rh", "2s", 0.5, 0, 0.2485]]}}, "notes_on_the_results": {"notes": ["No lower state came from starting with parallel or opposed spins."]}, "run_times": {"relaxation_and_ground_state": ["The learned potential PET-MAD, first guess at the structure, which DFT may not use (8 atoms): 12 s on 4 vCPUs (AMD EPYC).", "r²SCAN single point, 10 runs (8 atoms): from 7 s (240 k-points, light settings) to 24 s (240 k-points, spin-polarised, light settings) on 4 vCPUs (AMD EPYC), summing to 2.7 min.", "r²SCAN single point, 2 runs (16 atoms, 120 k-points, spin-polarised, light settings): 11 to 15 s each on 16 vCPUs (AMD EPYC).", "r²SCAN relaxation, 2 runs (8 atoms): 9 s (252 k-points, 5 steps) and 17 s (616 k-points, 7 steps) on 16 vCPUs (AMD EPYC).", "r²SCAN single point with band energies (8 atoms, 324 k-points, bands at 269 k-points): 10 s on 16 vCPUs (AMD EPYC).", "Together these used 28 vCPU-minutes."]}}